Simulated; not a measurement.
{"formula": "Pt12Si5", "space_group": "I4/m", "property": "surface energy and work function", "of": {"face": "(1 1 0)", "termination": "Pt, with Si at 0.29 Å beneath it as cut"}, "method": {"name": "r²SCAN on a slab", "program": "dft", "known_error": "In our r²SCAN tests, work functions were 0.2 eV too low on average and up to 0.7 (37 faces of 16 crystals), and five elements' mean surface energies within 21% of measurement; compounds' are untested."}, "notes": ["The surface stress is rough: in our test on one face of a metal, it went from 0.8 to 1.9 N/m with the mesh and the thickness.", "The cut breaks 21.5 Pt–Pt (2.74 to 2.93 Å) and 21.5 Pt–Si (2.41 to 2.83 Å) bonds per nm², for the two new faces together.", "The slab is bare and stoichiometric. A learned potential (PET-OMat) chose its cut and starting positions, from which r²SCAN relaxed it, with its middle held. A reconstruction may have been missed, and no other thickness was tried.", "The values leave out spin–orbit coupling.", "The remaining notes are on the crystal's structure and ground state.", "A real form can lie above another if it is made at high pressure or temperature. DFT can also misrank two forms, as r²SCAN puts rutile above anatase, and hcp Co above bcc."], "caution": "Some of these results are doubtful; see the notes after them.", "values": {"surface_energy_J_per_m2": 1.28, "work_function_eV": 5.1, "tensile_surface_stress_averaged_over_directions_N_per_m": 2.3, "outer_atoms_move_out_from_slab_middle_A": {"Pt": -0.24}}, "structure": {"cell": {"a": 9.53, "c": 5.527}, "sites": [["Pt", "8h", 0.0552, 0.3674, 0], ["Pt", "16i", 0.1217, 0.8255, 0.2499], ["Si", "2a", 0, 0, 0], ["Si", "8h", 0.1967, 0.5768, 0]], "relaxed_in": "r²SCAN", "starting_structure": "a calculated one from the Materials Project", "slab": {"atoms": 34, "thickness_A": 13.5, "surface_cell": {"a": 5.53, "b": 7.28, "gamma": 67.7}}}, "ground_state": {"method": "r²SCAN", "program": "dft", "energy_above_hull_meV_per_atom": 122, "magnetic_order": "none"}, "notes_on_the_results": {"notes": ["Relaxed in a learned potential, the crystal itself gains a little by distorting, which may have lowered this surface energy by up to 0.10 J/m².", "The remaining notes are on the crystal's structure and ground state.", "Another structure of this formula, one from the Materials Project in space group P4/n, lies 30 meV per atom below the crystal."]}, "run_times": {"this_property": ["The learned potential PET-OMat, first guess at the structure, which DFT may not use (17 atoms): 12 s on 4 vCPUs (AMD EPYC).", "The learned potential PET-OMat, screening and relaxations of candidate slabs, 3 runs (at most 112 atoms): from 4.6 min (1 face) to 8.2 min (13 faces) on 16 vCPUs (AMD EPYC), summing to 19 min.", "r²SCAN relaxation in a fixed cell, 2 runs (cell with vacuum): 36 s (34 atoms, 49 k-points, 4 steps) and 2.4 min (51 atoms, 25 k-points, 5 steps) on 16 vCPUs (AMD EPYC).", "r²SCAN single point, 3 runs: from 43 s (17 atoms, 10×10×10 k-mesh) to 5.2 min (17 atoms, 896 k-points) on 4 vCPUs, summing to 8.6 min.", "r²SCAN single point (51 atoms, 64 k-points, cell with vacuum): 2.5 min on 16 vCPUs (AMD EPYC).", "r²SCAN relaxation in a fixed cell, 2 runs (cell with vacuum): 83 s (51 atoms, 28 k-points, 5 steps) and 6.4 min (102 atoms, 16 k-points, 7 steps) on 16 vCPUs (AMD EPYC).", "r²SCAN single point, 4 runs: from 71 s (17 atoms, 840 k-points) to 3.4 min (102 atoms, 30 k-points, cell with vacuum) on 16 vCPUs (AMD EPYC), summing to 8.3 min.", "Together these used 11 vCPU-hours.", "These runs were for 4 cuts of its faces together."]}}